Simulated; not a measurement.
{"material": "amorphous SiO₂/largely crystalline HfO₂ with an oxide layer of 75% La and 25% Ga", "family": "dipole layers between amorphous silica and largely crystalline hafnia", "design": {"dopant": "La", "codopant": "Ga", "share": 25}, "added_cations_1e14_per_cm2": {"Ga": 1.81, "La": 5.44}, "method": "Learned potentials made this structure. NEP89 quenched the two films, and PET-MAD relaxed them, and then, with every mass set to 25 u, melted the middle of the stack at 5000 K, held it at 3200 K for 4.5 ps, cooled it to 1400 K in 9 ps and then to 100 K, and relaxed it. r²SCAN at 500 eV (PAW, Γ point, dipole correction) then relaxed it for up to 12 steps, towards 0.12 eV/Å. Atoms tagged 0 stayed where the potentials put them, and those tagged 2 moved as one body. The undoped stacks' and crystalline oxides' values were calculated beforehand in the DFT code, with the same PAW files. A threshold shift is the vacuum step of a blank, which is the same stack with a layer of HfO₂, less this stack's.", "check_against_measurements": "This method missed its check: for six elements, differences between mean shifts were 0.32 V off, where 0.25 was allowed and predicting no change gives 0.44. That supports a large change's direction, and not its size. The other quantities are unchecked. No measured shift was compared for Ga.", "limits": "There is no silicon channel, gate metal or fixed charge, and the layer was put at the interface by hand. The potentials have no explicit long-range electrostatics. PET-MAD's energies favour large dipoles more than r²SCAN's do, so it probably exaggerates differences between layers. The slab's free faces can set its gap. The melt's height is fixed by an assumed volume for each oxide, which the added thickness mostly repeats.", "note": "This is one small glass. Its step scatters from glass to glass by 0.6 to 1.2 V, depending on the layer, so only the mean of many is a prediction. A state's shares are as the DFT code divides it among the atoms, and another division would give other shares.", "zero_of_the_shifts": "The blank only adds HfO₂ to HfO₂, which should shift nothing, yet its vacuum step lies 0.26 ± 0.05 V from that of the stack with no layer, for an unknown cause. So the zero of these shifts is unsure by about that much, and those from the blank were mostly more negative than the measured ones.", "threshold_shift_of_all_cells_V": {"mean": -0.557, "standard_error": 0.062, "cells": 128, "mean_from_the_stack_with_no_layer": -0.292}, "r2SCAN": {"vacuum_step_hafnia_less_silica_eV": -2.007, "slab_gap_eV": 3.693, "highest_filled_state_shares": {"O": 0.94, "Si": 0.01, "Hf": 0.01, "Ga": 0.0, "La": 0.04}, "lowest_empty_state_shares": {"O": 0.39, "Si": 0.0, "Hf": 0.61, "Ga": 0.0, "La": 0.0}, "threshold_shift_V": 0.718, "largest_force_left_eV_per_angstrom": 0.093, "dopants": {"Ga": {"effective_coordination_number": 4.13, "oxygen_bond_angstrom": 1.892, "share_of_its_oxygens_on_Si": 0.43, "share_of_its_oxygens_on_Hf": 0.57}, "La": {"effective_coordination_number": 4.67, "oxygen_bond_angstrom": 2.389, "share_of_its_oxygens_on_Si": 0.6, "share_of_its_oxygens_on_Hf": 0.35}}, "Si_O_Si_bridges": 41, "oxygens_on_one_Si": 14, "O_O_bonds": 0}, "structure_from_the_learned_potentials": {"cell_angstrom": [10.5, 10.5, 29.0], "elements": "O O O Si O Si Si Si Si O O O Si O O Si O O Si O Si O O Si O Si O Si O Si O O O O O Si O O Si O Si O O O O O O Si O O O O O O O Si O Si Si Si Si O Si O O O O O Si O O O O Hf O Hf Hf O O O O O O O O O Hf Hf O O O Hf O Hf O O O O Hf O Hf O O O Hf O Hf Hf O O O O Hf Hf Hf O Hf Hf O Hf O O O Hf Hf Hf O O O Hf O Hf O O O O O O O O Hf O O O O O O Ga O O Ga O La La O La La La O O La O O O", "tags": "10100111100101111100001100001000111111010101001000010001111010110101010022122122122221112121112222212211211121221221111211112212122111212111122211111111111111111111", "positions_angstrom": [[0.247, 3.896, 9.737], [8.64, 5.703, 7.421], [2.029, 9.688, 8.994], [5.654, 4.928, 6.611], [6.681, 10.021, 8.721], [5.921, 2.55, 13.072], [10.481, 3.278, 13.51], [1.404, 8.627, 13.393], [1.516, 4.756, 9.161], [6.353, 4.644, 8.058], [8.553, 8.902, 7.303], [1.262, 3.753, 14.42], [1.719, 0.686, 8.402], [9.047, 1.981, 10.497], [7.282, 7.841, 9.391], [9.373, 9.117, 11.532], [4.324, 10.313, 8.888], [0.347, 9.337, 12.262], [2.967, 1.622, 5.833], [2.766, 3.223, 5.522], [8.082, 9.222, 8.8], [2.188, 3.916, 7.891], [6.007, 9.24, 11.271], [0.128, 2.478, 10.511], [8.873, 7.211, 5.274], [7.969, 4.474, 8.268], [9.904, 9.843, 5.262], [2.728, 4.519, 6.476], [7.027, 3.215, 12.004], [0.227, 0.651, 5.803], [0.451, 7.987, 6.644], [4.494, 1.259, 5.34], [5.843, 6.541, 11.202], [9.229, 9.538, 9.922], [7.954, 4.171, 9.856], [3.401, 8.841, 8.771], [1.175, 1.509, 9.707], [8.321, 10.171, 12.331], [8.563, 2.838, 5.88], [4.453, 3.218, 13.009], [8.208, 5.837, 5.85], [6.366, 1.753, 9.986], [2.876, 1.287, 7.427], [6.613, 9.032, 13.851], [8.455, 3.114, 7.494], [5.592, 3.574, 5.746], [0.418, 8.142, 14.622], [9.53, 8.482, 6.09], [0.432, 0.506, 7.419], [6.58, 5.996, 5.803], [1.726, 0.815, 5.141], [2.56, 5.09, 10.314], [4.114, 5.325, 6.737], [0.811, 6.047, 8.43], [7.326, 1.817, 5.465], [6.671, 9.973, 12.544], [2.32, 7.428, 12.847], [3.12, 10.036, 15.485], [5.681, 0.724, 8.869], [1.43, 6.865, 7.178], [7.585, 2.709, 10.543], [1.761, 5.754, 6.027], [5.94, 7.884, 10.328], [9.61, 4.658, 13.36], [8.563, 4.352, 5.194], [8.486, 4.404, 16.225], [5.712, 1.647, 7.578], [4.415, 7.932, 9.655], [5.797, 2.002, 6.008], [8.846, 7.66, 11.881], [2.737, 7.598, 7.808], [9.898, 2.016, 5.499], [8.211, 3.028, 22.046], [9.685, 10.027, 23.43], [6.449, 10.48, 18.129], [9.687, 3.027, 23.43], [1.848, 8.277, 22.327], [6.509, 8.287, 19.967], [0.481, 4.775, 23.798], [2.961, 6.527, 22.043], [2.505, 0.837, 16.246], [5.682, 6.529, 21.849], [8.54, 1.278, 23.859], [3.289, 4.777, 23.857], [8.209, 6.53, 22.047], [1.354, 10.037, 18.205], [5.587, 2.981, 19.717], [2.777, 4.998, 18.334], [0.48, 8.278, 23.801], [9.463, 8.194, 19.976], [5.681, 10.027, 21.849], [5.44, 10.224, 19.796], [6.844, 4.75, 20.219], [0.124, 6.512, 19.709], [0.434, 3.026, 21.842], [5.729, 1.277, 23.806], [2.963, 3.027, 22.042], [8.54, 8.279, 23.859], [4.435, 3.026, 23.433], [9.582, 4.748, 19.777], [7.098, 1.278, 22.334], [3.288, 1.278, 23.856], [6.45, 2.902, 14.568], [9.522, 2.215, 14.311], [7.1, 4.778, 22.333], [7.642, 1.248, 16.324], [5.564, 6.324, 19.715], [0.07, 9.982, 19.756], [0.432, 10.026, 21.844], [6.941, 3.046, 18.268], [0.432, 6.528, 21.844], [8.541, 4.78, 23.858], [8.012, 8.144, 18.366], [7.096, 8.279, 22.336], [1.85, 4.776, 22.327], [1.6, 1.258, 20.141], [2.807, 1.145, 18.368], [2.504, 8.312, 18.227], [6.746, 6.316, 18.124], [4.432, 10.027, 23.434], [1.56, 8.235, 20.139], [4.284, 1.438, 19.894], [1.577, 4.844, 20.156], [8.225, 4.675, 18.218], [1.849, 1.278, 22.326], [9.685, 6.528, 23.43], [9.501, 2.872, 18.111], [5.73, 4.776, 23.803], [2.385, 9.825, 14.038], [4.433, 6.526, 23.433], [5.684, 3.026, 21.848], [8.192, 1.301, 18.479], [4.382, 4.559, 19.493], [3.062, 8.589, 16.279], [3.287, 8.277, 23.855], [1.384, 6.525, 18.036], [0.48, 1.278, 23.798], [6.889, 1.277, 20.221], [7.426, 8.557, 16.543], [9.589, 1.267, 20.008], [0.325, 2.989, 19.68], [2.96, 10.028, 22.043], [8.209, 10.028, 22.046], [5.728, 8.277, 23.808], [1.92, 3.05, 18.253], [9.282, 6.579, 17.968], [8.431, 6.938, 14.69], [5.787, 0.872, 16.591], [3.322, 4.888, 16.475], [9.087, 9.958, 18.233], [8.127, 2.792, 15.36], [0.504, 2.639, 12.085], [5.548, 7.575, 15.468], [8.793, 9.229, 14.82], [6.007, 0.934, 12.788], [7.627, 5.928, 12.74], [3.765, 5.755, 12.111], [10.276, 5.884, 15.327], [5.448, 6.14, 13.903], [4.536, 2.039, 17.362], [3.347, 3.047, 15.236], [4.757, 10.331, 15.431], [3.85, 9.743, 18.735], [3.914, 6.905, 18.714]]}, "structure_after_r2SCAN": {"cell_angstrom": [10.5, 10.5, 29.0], "elements": "O O O Si O Si Si Si Si O O O Si O O Si O O Si O Si O O Si O Si O Si O Si O O O O O Si O O Si O Si O O O O O O Si O O O O O O O Si O Si Si Si Si O Si O O O O O Si O O O O Hf O Hf Hf O O O O O O O O O Hf Hf O O O Hf O Hf O O O O Hf O Hf O O O Hf O Hf Hf O O O O Hf Hf Hf O Hf Hf O Hf O O O Hf Hf Hf O O O Hf O Hf O O O O O O O O Hf O O O O O O Ga O O Ga O La La O La La La O O La O O O", "tags": "10100111100101111100001100001000111111010101001000010001111010110101010022122122122221112121112222212211211121221221111211112212122111212111122211111111111111111111", "positions_angstrom": [[0.171, 3.874, 9.659], [8.64, 5.703, 7.421], [2.027, 9.688, 8.995], [5.654, 4.928, 6.611], [6.681, 10.021, 8.721], [5.95, 2.289, 13.001], [10.523, 3.114, 13.356], [1.444, 8.448, 13.266], [1.469, 4.728, 9.133], [6.353, 4.644, 8.058], [8.553, 8.902, 7.303], [1.238, 3.565, 14.352], [1.719, 0.686, 8.402], [9.048, 1.928, 10.459], [7.287, 7.807, 9.289], [9.446, 8.941, 11.427], [4.318, 10.305, 8.89], [0.407, 9.167, 12.155], [2.967, 1.622, 5.833], [2.766, 3.223, 5.522], [8.082, 9.222, 8.8], [2.188, 3.916, 7.891], [6.028, 9.012, 11.255], [0.119, 2.451, 10.426], [8.873, 7.211, 5.274], [7.969, 4.474, 8.268], [9.904, 9.843, 5.262], [2.728, 4.519, 6.476], [7.081, 3.07, 12.042], [0.227, 0.651, 5.803], [0.451, 7.987, 6.644], [4.494, 1.259, 5.34], [5.857, 6.348, 10.969], [9.249, 9.528, 9.884], [7.928, 4.134, 9.87], [3.396, 8.841, 8.755], [1.205, 1.521, 9.674], [8.365, 9.874, 12.328], [8.563, 2.838, 5.88], [4.487, 2.936, 12.894], [8.208, 5.837, 5.85], [6.335, 1.751, 9.975], [2.876, 1.287, 7.427], [6.601, 8.853, 13.852], [8.455, 3.114, 7.494], [5.592, 3.574, 5.746], [0.488, 8.075, 14.561], [9.53, 8.482, 6.09], [0.432, 0.506, 7.419], [6.58, 5.996, 5.803], [1.726, 0.815, 5.141], [2.501, 4.981, 10.31], [4.114, 5.325, 6.737], [0.811, 6.047, 8.43], [7.326, 1.817, 5.465], [6.702, 9.73, 12.515], [2.268, 7.16, 12.786], [3.307, 9.866, 15.153], [5.668, 0.713, 8.857], [1.43, 6.865, 7.178], [7.587, 2.644, 10.526], [1.761, 5.754, 6.027], [5.944, 7.756, 10.208], [9.667, 4.482, 13.157], [8.563, 4.352, 5.194], [8.545, 4.146, 15.922], [5.712, 1.647, 7.578], [4.425, 7.898, 9.582], [5.797, 2.002, 6.008], [9.003, 7.433, 11.57], [2.737, 7.598, 7.808], [9.898, 2.016, 5.499], [8.333, 2.659, 21.652], [9.807, 9.658, 23.036], [6.428, 10.357, 17.707], [9.809, 2.658, 23.036], [1.97, 7.908, 21.933], [6.633, 7.934, 19.603], [0.603, 4.406, 23.404], [3.083, 6.158, 21.648], [2.538, 0.531, 16.018], [5.804, 6.16, 21.455], [8.662, 0.91, 23.465], [3.41, 4.408, 23.463], [8.331, 6.162, 21.652], [1.432, 9.634, 17.821], [5.647, 2.582, 19.255], [2.925, 4.659, 17.953], [0.602, 7.909, 23.407], [9.615, 7.817, 19.661], [5.803, 9.659, 21.455], [5.563, 9.868, 19.387], [6.972, 4.369, 19.802], [0.299, 6.148, 19.329], [0.556, 2.658, 21.448], [5.851, 0.908, 23.412], [3.085, 2.659, 21.648], [8.662, 7.911, 23.465], [4.557, 2.657, 23.038], [9.717, 4.391, 19.454], [7.22, 0.91, 21.94], [3.409, 0.909, 23.462], [6.41, 2.463, 14.582], [9.561, 1.978, 14.021], [7.222, 4.41, 21.938], [7.884, 0.892, 15.99], [5.661, 5.948, 19.343], [0.186, 9.615, 19.379], [0.554, 9.657, 21.449], [7.043, 2.681, 17.834], [0.554, 6.159, 21.45], [8.663, 4.411, 23.464], [8.16, 7.724, 18.111], [7.218, 7.91, 21.942], [1.972, 4.407, 21.933], [1.706, 0.889, 19.763], [2.921, 0.805, 18.07], [2.639, 7.977, 17.785], [6.853, 5.956, 17.756], [4.554, 9.658, 23.039], [1.71, 7.849, 19.739], [4.391, 1.044, 19.617], [1.71, 4.516, 19.778], [8.327, 4.31, 17.927], [1.971, 0.909, 21.932], [9.807, 6.159, 23.036], [9.595, 2.542, 17.753], [5.851, 4.408, 23.409], [2.507, 9.635, 13.754], [4.554, 6.157, 23.039], [5.806, 2.658, 21.454], [8.3, 0.944, 18.12], [4.493, 4.22, 19.167], [3.43, 8.408, 15.923], [3.409, 7.908, 23.461], [1.527, 6.177, 17.608], [0.602, 0.91, 23.404], [7.017, 0.931, 19.843], [7.485, 8.265, 16.397], [9.722, 0.916, 19.626], [0.432, 2.648, 19.294], [3.082, 9.659, 21.649], [8.331, 9.66, 21.652], [5.85, 7.908, 23.414], [2.016, 2.73, 17.892], [9.422, 6.191, 17.641], [8.454, 6.763, 14.459], [5.926, 0.902, 16.171], [3.563, 4.606, 16.14], [9.155, 9.579, 17.921], [8.236, 2.527, 15.128], [0.622, 2.547, 11.958], [5.823, 6.998, 15.351], [8.84, 9.145, 14.761], [6.106, 0.726, 12.606], [7.752, 5.741, 12.409], [3.824, 5.6, 11.987], [10.331, 5.751, 15.08], [5.644, 5.766, 13.632], [4.609, 1.88, 17.204], [3.319, 2.692, 14.979], [4.77, 10.578, 14.983], [3.92, 9.393, 18.435], [4.056, 6.573, 18.319]]}, "run_times": ["melt and quench of 2 cells with the learned potential PET-MAD, 64 runs (164 atoms): 2,234 to 7,259 s each on 4 vCPUs (AMD EPYC, Intel Xeon).", "r²SCAN relaxation, 128 runs (164 atoms): 120 to 1,363 s each on 16 vCPUs (AMD EPYC, Intel Xeon).", "HSE06 single point, 4 runs (164 atoms): 431 to 812 s each on 16 vCPUs (AMD EPYC, Intel Xeon)."]}